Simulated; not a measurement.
{"formula": "TlPb2Br5", "space_group": "I4/mcm", "property": "band gap", "method": {"name": "HSE06, without phonons or spin–orbit coupling, but for the values that name the coupling", "program": "dft", "known_error": "In our tests on ten halides of Tl or Pb, HSE06 without spin–orbit coupling missed the measured gap by 0.3 eV on average, either way."}, "notes": ["HSE06's band edges were sought on its k-mesh, at points where the ground state's bands lie at or near their edges, and where its own levels pointed to a narrower gap. So a place that symmetry doesn't fix is usually taken from those bands, and is only rough.", "The change that spin–orbit coupling makes to the gap is from HSE06 made self-consistent with it.", "In our tests on five halides of Tl or Pb, HSE06's gap with the coupling was 0.4 to 1.0 eV narrower than the measured one.", "Coordinates of k are in the reciprocal axes of the conventional cell."], "structure": {"cell": {"a": 8.361, "c": 14.043}, "sites": [["Tl", "4a", 0, 0, 0.25], ["Pb", "8h", 0.1623, 0.6623, 0], ["Br", "4c", 0, 0, 0], ["Br", "16l", 0.155, 0.655, 0.3593]], "relaxed_in": "r²SCAN+rVV10", "starting_structure": "a calculated one from the Open Quantum Materials Database"}, "values": {"band_gap_eV": 3.72, "gap_type": "indirect", "valence_top_at": "zone-boundary point k = (0.5, 0.5, 0)", "conduction_bottom_at": "zone-boundary point k = (0, 0, 1)", "least_direct_gap_eV": 3.77, "least_direct_gap_at": "near k = (0.63, 0.36, 0)", "band_gap_with_spin_orbit_eV": 3.12, "least_direct_gap_with_spin_orbit_eV": 3.26}, "ground_state": {"method": "r²SCAN+rVV10", "program": "dft", "energy_above_hull_meV_per_atom": 0, "band_gap_eV": 3.28, "band_gap_with_spin_orbit_eV": 2.67, "magnetic_order": "none"}, "run_times": {"this_property": ["HSE06 single point with band energies, 2 runs (16 atoms): 23 s (2×2×2 k-mesh, bands at 2 k-points) and 31 s (16 k-points, bands at 5 k-points) on 16 vCPUs (Intel Xeon).", "HSE06+SOC single point with band energies (16 atoms, 2×2×2 k-mesh, bands at 2 k-points): 49 s on 32 vCPUs (AMD EPYC).", "Together these used 41 vCPU-minutes."]}}